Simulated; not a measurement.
{"formula": "TiN", "space_group": "Fm-3m", "property": "relaxed structure and ground state", "method": {"name": "r²SCAN+D3", "program": "dft", "in_general": "The crystal is relaxed with density functional theory in a plane-wave PAW code, using r²SCAN+D3, with spin. That is r²SCAN, a meta-GGA functional, with the D3(BJ) correction for dispersion forces. DFT starts from a learned potential's guess (PET-MAD or PET-OMat) where that lies near the starting structure, and from the starting structure too where the guess goes far. A few collinear magnetic orders are tried wherever a moment survives, and the relaxation keeps the starting symmetry unless such an order lowers it. All this is at 0 K, for perfectly ordered crystals, without zero-point energy, spin–orbit coupling or a Hubbard U. D3 adds an attraction between pairs of atoms, whose strength goes by their elements and their numbers of neighbours. It is used with Becke–Johnson damping and without its three-body term. D4 has one, but its pair terms differ too, since they depend on charges and have other fitted numbers. In the binding between layers, chains or molecules, that difference outweighed the triples in about half of 38 crystals that we compared. For some elements the pairs' strength can change abruptly with the number of neighbours, which put steps of up to 75 meV per atom in the energies of their measured crystals as we scaled the cells. Such steps turned up with Cr, Mn, Fe, Co, Ni, Ge, Mo, Tc, Ru, Pd, In, Sn, W, Re, Tl and Pb, though seldom with some of them."}, "values": {"volume_Å3_per_atom": 9.36, "density_g_per_cm3": 5.49, "formation_energy_eV_per_atom": -2.019, "band_gap_eV": 0.0, "magnetic_order": "none"}, "structure": {"cell": {"a": 4.214}, "sites": [["Ti", "4a", 0, 0, 0], ["N", "4b", 0.5, 0.5, 0.5]], "relaxed_in": "r²SCAN+D3", "starting_structure": "a measured one from the Crystallography Open Database", "before_relaxation": {"space_group": "Fm-3m", "cell": {"a": 4.238}, "sites": [["Ti", "4a", 0, 0, 0], ["N", "4b", 0.5, 0.5, 0.5]]}}, "measured": ["Measured at an unlisted temperature: a = 4.238 Å (Acta Chemica Scandinavica, 1954; COD 1100036). The relaxed volume is 1.7% smaller."], "notes_on_the_results": {"notes": ["Relaxed TiN: space group Fm-3m, 2 atoms in the primitive cell, 9.36 Å³ per atom, 5.49 g/cm³", "Neighbours: Ti has 6 N at 2.11 Å and 12 Ti at 2.98 Å [TiN₆ octahedron]. N has 6 Ti at 2.11 Å.", "Formation energy: −2.019 eV per atom, from ω-Ti (space group P6/mmm; r²SCAN+D3 puts this form 22 meV per atom lower than hcp Ti) and N₂ molecules.", "Magnetism: no moments. No lower state came from starting with parallel spins.", "Band gap (r²SCAN+D3): none, so it is a metal. The density of states at the Fermi level, averaged over about 0.1 eV, is 0.40 per eV per atom."]}, "run_times": {"this_calculation": ["r²SCAN+D3 single point, 4 runs (2 atoms): from 1 s (14×14×14 k-mesh, light settings) to 11 s (14×14×14 k-mesh, spin-polarised, light settings) on 4 vCPUs (Intel Xeon), summing to 21 s.", "r²SCAN+D3 relaxation, 2 runs (2 atoms): 5 s (17×17×17 k-mesh, 5 steps) and 15 s (22×22×22 k-mesh, 3 steps) on 4 vCPUs (Intel Xeon).", "r²SCAN+D3 single point with band energies (2 atoms, 13×13×13 k-mesh, bands at 332 k-points): 3 s on 4 vCPUs (Intel Xeon).", "s-dftd3, D3 dispersion energies at several volumes (2 atoms): 2 s on 4 vCPUs (AMD EPYC).", "Together these used 3.1 vCPU-minutes."]}}